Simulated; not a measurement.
{"formula": "MgFe4Rh5", "space_group": "P4/mmm", "property": "electric field gradients and quadrupole couplings", "method": {"name": "r²SCAN", "program": "dft", "known_error": "In our tests on 74 crystals, none a known magnet or with a U, 83 quadrupole couplings lay typically 10% from the measured ones, but small ones can be far off, and in four salts with nearly degenerate d orbitals Fe's Mössbauer splittings were mostly 1.6 to 3 times too large."}, "notes": ["The gradients are for atoms at rest. Vzz is the tensor's principal value of largest size. A coupling is the size of eQVzz/h, for the isotope's tabulated quadrupole moment Q (Stone, IAEA, INDC(NDS)-0833, 2021). A site's number counts its element's sites in the structure's order.", "The gradients are those of the magnetic state, whose order, uneven filling of the orbitals or slight distortion can give a site a gradient or an asymmetry that the structure's symmetry forbids. Where it makes a site's atoms differ, the largest is given. An NQR line leaves out the hyperfine field of that order, which would split it.", "The remaining notes are on the crystal's structure and ground state.", "r²SCAN puts the magnetic metals Cr, Fe and Co too low in energy beside many of their compounds, so one that has been made can seem unstable, most of all where that element is among its competing phases.", "r²SCAN can give a metal moments that are too large, or that the real one lacks, and can choose the wrong order."], "caution": "Some of these results are doubtful; see the notes after them.", "values": {"sites": {"Mg": {"Vzz_1e21_V_per_m2": -0.03}, "Fe1": {"Vzz_1e21_V_per_m2": 0.51, "asymmetry": 0.0}, "Fe2": {"Vzz_1e21_V_per_m2": -0.56, "asymmetry": 0.0}, "Rh1": {"Vzz_1e21_V_per_m2": -1.19, "asymmetry": 0.0}, "Rh2": {"Vzz_1e21_V_per_m2": 2.11, "asymmetry": 0.0}, "Rh3": {"Vzz_1e21_V_per_m2": -0.95, "asymmetry": 0.0}}}, "structure": {"cell": {"a": 3.007, "c": 15.155}, "sites": [["Mg", "1a", 0, 0, 0], ["Fe", "2g", 0, 0, 0.202], ["Fe", "2g", 0, 0, 0.4011], ["Rh", "1d", 0.5, 0.5, 0.5], ["Rh", "2h", 0.5, 0.5, 0.1107], ["Rh", "2h", 0.5, 0.5, 0.3038]], "relaxed_in": "r²SCAN", "starting_structure": "a calculated one from the Alexandria database"}, "ground_state": {"method": "r²SCAN", "program": "dft", "energy_above_hull_meV_per_atom": 5, "magnetic_order": "ferromagnetic"}, "notes_on_the_results": {"notes": ["At Mg, a coarser mesh of k-points changes the gradient by 22%.", "At Fe1, Fe2, Rh1, Rh2 and Rh3, a coarser mesh of k-points may change the gradient by up to a quarter, or by 0.04 × 10²¹ V/m² where it is small.", "At Mg the asymmetry comes out as 0.00, with Vzz along c, and 25Mg's coupling and highest NQR line as 0.134 and 0.04 MHz. Only Vzz is given as a value, and it shows only that the gradient is near zero, since in a metal so small a one may be mostly the k-mesh's noise.", "The remaining notes are on the crystal's structure and ground state.", "The ground state leaves out spin–orbit coupling, which is strong on Rh, and can change or remove the moments, and with them the order and any gap."]}, "run_times": {"this_property": ["r²SCAN single point with electric field gradients, 2 runs (10 atoms, spin-polarised): 60 s (1,350 k-points) and 73 s (2,888 k-points) on 16 vCPUs (AMD EPYC)."]}}